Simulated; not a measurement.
{"formula": "GaAlN2", "space_group": "I-42d", "property": "point defect", "of": {"defect": "interstitial N"}, "method": {"name": "HSE06 supercell at one k-point, with the atoms held where r²SCAN left them after a search in PBEsol, and corrected for its size", "program": "VASP 6.6.1, with our DFT code for the band gap and the permittivities, and pydefect 0.10.1 for the correction", "known_error": "This sort of defect wasn't checked systematically, but donors' levels deeper than 0.1 eV were 0.3 eV from measured ones on average, and anion vacancies' 0.5 eV."}, "notes": ["Each charge's spin was chosen in PBEsol, at a k-point that splits degenerate levels, so a higher one may be the true one. Only its likeliest places were calculated, so a lower one may have been missed. Only the nearest neighbours are listed, so longer bonds may be left out.", "The remaining notes are on the crystal's structure and ground state.", "The gap in r²SCAN is typically 20 to 30% too narrow, by our tests."], "caution": "Some of these results are doubtful; see the notes after them.", "structure": {"cell": {"a": 4.432, "c": 8.871}, "sites": [["Ga", "4a", 0, 0, 0], ["Al", "4b", 0, 0, 0.5], ["N", "8d", 0.2626, 0.25, 0.125]], "relaxed_in": "r²SCAN", "starting_structure": "a calculated one from the Alexandria database"}, "values": {"host_band_gap_eV": 4.23, "stable_charges": [2, 1, 0, -1], "transition_levels": [{"charges": "+2/+1", "above_valence_band_eV": 0.48, "below_conduction_band_eV": 3.75}, {"charges": "+1/0", "above_valence_band_eV": 2.07, "below_conduction_band_eV": 2.16}, {"charges": "0/-1", "above_valence_band_eV": 3.18, "below_conduction_band_eV": 1.05}]}, "ground_state": {"method": "r²SCAN", "program": "our DFT code", "energy_above_hull_meV_per_atom": 14, "magnetic_order": "none"}, "notes_on_the_results": {"notes": ["Charges from +3 to −3 were calculated, in a supercell of 80 atoms whose images lie 9.9 Å apart. There, at one mean-value k-point, away from Γ, VASP relaxed 24 defect structures with PBEsol, and then, with r²SCAN, the best at each charge that the defect held. A relaxation stops, often at its first step in the second functional, once it is predicted to gain under 4 meV more in the first or 8 meV in the second, and that gain is counted. One that runs out of steps may have up to 50 meV left. The size correction (after Kumagai and Oba) uses a static permittivity of 8.9.", "VASP then ran HSE06 on five of the defect's structures and on the perfect cell, with the atoms held. Those are the states that were stable in r²SCAN or might become so, and the hybrid hasn't tested any other charge. The valence-band top is the perfect cell's highest level, moved by r²SCAN's step from its k-point to the true top, and the gap of 4.2 eV is HSE06's by our DFT code.", "As the Fermi level rises through the gap, the defect's charge goes from +2 to +1, then 0, then −1. (+2/+1) lies 0.48 eV above the valence-band top and 3.75 eV below the conduction-band bottom. (+1/0) lies 2.07 eV above the valence-band top and 2.16 eV below the conduction-band bottom. (0/−1) lies 3.18 eV above the valence-band top and 1.05 eV below the conduction-band bottom.", "Counting from the valence-band top, the study from r²SCAN's energies, in the same gap, has (+3/+2) at 0.01 eV; (+2/+1) at 0.64 eV; (+1/0) at 2.15 eV; (0/−1) at 3.21 eV.", "At a charge of −1, it has 1 N at 1.51 Å and 1 Al at 1.75 Å, and one N atom has moved 0.8 Å away from it. At a charge of 0, with one unpaired electron and 61% of the atoms' spin on one N, it has 1 N at 1.37 Å, and one N atom has moved 0.8 Å away from it. At a charge of +1, with two unpaired electrons and 79% of the atoms' spin on two N, it has 1 N at 1.29 Å. At a charge of +2, with one unpaired electron and 74% of the atoms' spin on two N, it has 1 N at 1.21 Å.", "At a charge of +3, HSE06 leaves a force of 2.1 eV/Å, net of any in the perfect cell, on an atom of a localised state that misses being stable by 0.21 eV, so that state might gain up to some tenths of an eV by relaxing.", "HSE06 often makes so wide a gap too narrow, by a few tenths of an eV or, in the widest, by over 2 eV, so levels may lie further from one edge or both than is given, and one just inside the true gap may be missed.", "The remaining notes are on the crystal's structure and ground state.", "Another structure of this formula, one from the Materials Project in space group P3m1, lies 6 meV per atom below the crystal."]}, "run_times": {"this_property": ["Our DFT code, r²SCAN single point (8 atoms, 5×5×5 k-mesh): 5 s on 4 vCPUs (AMD EPYC).", "Our DFT code, HSE06 single point with band energies (8 atoms, 75 k-points, bands at 1 k-point): 14 s on 16 vCPUs (AMD EPYC).", "Our DFT code, r²SCAN single point with band energies (8 atoms, 245 k-points, bands at 4 k-points): 5 s on 4 vCPUs (AMD EPYC).", "Our DFT code, r²SCAN DFPT Γ-point phonons, permittivity and Born charges with their ground state (8 atoms, 5×5×5 k-mesh, further k-points of its own for the field's response): 22 s on 4 vCPUs (AMD EPYC).", "pydefect, finite-size charge corrections, 32 runs: 2 to 3 s each on 4 vCPUs, summing to 66 s.", "Its runs, timed or not, include those on the perfect crystal, and the semilocal search for the defect's structures."]}}